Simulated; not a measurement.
{"formula": "WMn2P12", "space_group": "C2/c", "property": "Bader charges", "method": {"name": "r²SCAN, with Bader's analysis of the density", "program": "our DFT code", "known_error": "In our tests on over 100 crystals, our DFT code's and VASP's mean charges of an element differed by 0.01 e in the median, and by about 0.3 e at most, in perchlorates, where our DFT code's match a calculation with all the electrons."}, "notes": ["Sites are numbered by element in the order of the structure's list, and are given only where an element's atoms differ by 0.05 e or more.", "A Bader charge is not an oxidation state: in a salt it's usually smaller, and in an alloy it also counts how the atoms share the space.", "Our own script averages the atoms' charges, and gives any maximum of the density on a bond between two like atoms of a non-metal or metalloid to those atoms.", "The values leave out spin–orbit coupling."], "caution": "The crystal's structure or ground state is in some doubt; see the notes after the results.", "structure": {"cell": {"a": 15.976, "b": 5.715, "c": 10.56, "beta": 115.95}, "sites": [["W", "4e", 0, 0.1957, 0.25], ["Mn", "8f", 0.1805, 0.3091, 0.0457], ["P", "8f", 0.0332, 0.4557, 0.9261], ["P", "8f", 0.0617, 0.1403, 0.6669], ["P", "8f", 0.1162, 0.0525, 0.5037], ["P", "8f", 0.1528, 0.3248, 0.241], ["P", "8f", 0.1783, 0.3239, 0.8366], ["P", "8f", 0.2271, 0.3233, 0.5752]], "relaxed_in": "r²SCAN", "starting_structure": "a calculated one from the Materials Project"}, "values": {"mean_charges_e": {"W": 1.09, "Mn": 0.53, "P": -0.18}, "charges_of_unlike_sites_e": {"P1": -0.21, "P2": -0.19, "P3": -0.2, "P4": -0.21, "P5": -0.19, "P6": -0.08}, "mean_basin_volumes_Å3": {"W": 14.5, "Mn": 9.6, "P": 15.2}}, "ground_state": {"method": "r²SCAN", "program": "our DFT code", "energy_above_hull_meV_per_atom": 5, "magnetic_order": "none"}, "notes_on_the_results": {"notes": ["The remaining notes are on the crystal's structure and ground state.", "In r²SCAN, a gap as narrow as this crystal's is often half the real one, or less."]}, "run_times": {"this_property": ["Our DFT code, r²SCAN single point with Bader charges (30 atoms, 108 k-points): 31 s on 16 vCPUs (AMD EPYC)."]}}